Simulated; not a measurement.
{"subject": "Segregation of C to the coincidence interface of Cu(111) with N-terminated WC-type TaN(0001)", "series": ["Guests at the coincidence interface of Cu(111) with N-terminated WC-type TaN(0001), in which the guest changes", "C at the interfaces of Cu (fcc), in which the other material or the faces that meet changes"], "method": "Plane-wave PAW r²SCAN, at a cutoff of 510 eV, with no spin–orbit coupling, zero-point energy or entropy. The periodic cell has 147 sites and one guest for every 0.66 nm² of the interface, 8.8 Å from its images. Its size is fixed, and its second interface, whose atoms are held, is 14.0 Å away across the Cu. The learned potential PET-MAD proposed forms at the interface from 50 starts. r²SCAN relaxed 7 of those forms, mostly the likeliest to be lowest. The perfect crystal, in a cell of 108 sites, was searched likewise. The starts had the guest both on sites and in holes, and an atom that it replaces goes to the perfect crystal. A guest beside a vacancy wasn't tried, and a large one may lie lower there. Nor was it tried on the sites of the TaN or inside that, where it may lie lower. Relaxations ran to 0.015 eV/Å, looser than the program's default, on 6 k-points with a Gaussian smearing of 0.25 eV. Each energy is a single point on 35 k-points, at a smearing of 0.15 eV, with a search for lower electronic states, extrapolated to no smearing. In those the program solves a few k-points and interpolates to the rest, which isn't its default, and the search's trials take a coarser mesh. The other cells' meshes are about as dense. The other methods are such single points on r²SCAN's lowest structures, scaled to their own volume of Cu: PBEsol (480 eV, lengths × 0.9964) and RPBE (480 eV, lengths × 1.0269). Neighbours are an element's atoms up to 1.25 times as far as its nearest. A segregation energy is a form's energy less that of the guest's lowest form in the perfect crystal, so a negative one means that the interface binds it. Whether the guest would dissolve or precipitate isn't tested.", "known_errors": "In our tests on 6 cases at interfaces, twice the area moved the lowest segregation energy by 0.04 eV on average (8% of the mean size, and at most 0.11 eV), and the change in the work of separation by 0.07 eV on average (8% of the mean size, and at most 0.18 eV). Harder searches on other potentials found a form over 0.05 eV lower, in the bulk or at the interface, in none of 20 random cases, and on the faces in 4 of 20. None of those tests had a compound wire or SiO2. ", "lab_check": "Too few measurements could be compared to pass or fail our segregation energies at interfaces. Against the only one, a loosely measured enthalpy at Al's interface with Al₂O₃, r²SCAN bound the guest too weakly, by 57% of the measured size.", "clean_interface": {"method": "r²SCAN", "surface_cells_of_wire_and_partner": [4, 3], "angle_between_their_shortest_lattice_vectors_deg": 30.0, "wire_strain_percent": 0, "partner_principal_strains_percent": [-0.6, -0.6], "wire_thickness_A": 14.0, "partner_thickness_A": 9.9, "wire_atoms_in_a_full_layer": 12, "wire_atoms_added_at_the_interface": 0, "wires_outer_layers": [{"atoms": 12, "spacing_from_the_partners_first_layer_A": 1.65}], "pairs_across_the_interface": {"Cu-N": {"shortest_A": 1.88, "within_2.44_A": {"pairs_per_nm2": 31.6, "mean_A": 2.1}}, "Cu-Ta": {"shortest_A": 2.92, "within_3.62_A": {"pairs_per_nm2": 40.6, "mean_A": 3.34}}}, "work_of_parting_one_layer_within_the_wire_J_m2": 3.32, "found_by": "learned potentials' searches over translations and the number of the wire's atoms, with the lowest forms relaxed in r²SCAN. The orientation and termination were chosen, and the interface was kept sharp."}, "in_the_perfect_crystal": [{"form": "interstitial", "r²SCAN": {"nearest_site_of_the_clean_cell_A": 1.79, "guest_to_neighbours_A": {"Cu": [1.9, 1.9, 1.91, 1.91, 1.91, 1.91]}, "guest_Voronoi_volume_A3": 6.9, "largest_move_of_the_host_A": 0.12, "guest_Bader_charge_e": -1.01}}, {"form": "off its site, with one Cu site left empty 1.6 Å away", "r²SCAN": {"site_without_the_guest": {"neighbours": "12 Cu at a mean 2.53 Å", "Voronoi_volume_A3": 11.4}, "guest_off_that_site_A": 1.55, "guest_to_neighbours_A": {"Cu": [1.89, 1.89, 1.89, 1.89, 2.05]}, "guest_Voronoi_volume_A3": 9.7, "largest_move_of_the_host_A": 0.09, "guest_Bader_charge_e": -0.89, "above_the_lowest_eV": 1.0}}], "at_the_interface": [{"form": "in place of Cu, 0.5 Å from the plane (the tightest site)", "such_places_per_nm2": 4.52, "r²SCAN": {"site_without_the_guest": {"neighbours": "1 N at a mean 1.88 Å and 9 Cu at a mean 2.50 Å", "Voronoi_volume_A3": 10.5}, "guest_off_that_site_A": 0.63, "guest_to_neighbours_A": {"N": [1.29]}, "guest_Voronoi_volume_A3": 9.3, "largest_move_of_the_host_A": 0.31, "guest_Bader_charge_e": 0.24, "segregation_energy_eV": -0.33}}, {"form": "off its site, 0.5 Å from the plane, with one Cu site left empty 1.5 Å away", "such_places_per_nm2": 13.55, "r²SCAN": {"site_without_the_guest": {"neighbours": "2 N at a mean 2.13 Å, 9 Cu at a mean 2.54 Å and 3 Ta at a mean 3.39 Å", "Voronoi_volume_A3": 10.9}, "guest_off_that_site_A": 1.5, "guest_to_neighbours_A": {"N": [1.28]}, "guest_Voronoi_volume_A3": 9.1, "largest_move_of_the_host_A": 0.51, "guest_Bader_charge_e": 0.23, "segregation_energy_eV": -0.25}}, {"form": "interstitial, 1.9 Å from the plane", "such_places_per_nm2": 4.52, "r²SCAN": {"nearest_site_of_the_clean_cell_A": 1.77, "guest_to_neighbours_A": {"Cu": [1.91, 1.91, 1.91, 1.93, 1.93, 1.93]}, "guest_Voronoi_volume_A3": 7.1, "largest_move_of_the_host_A": 0.14, "guest_Bader_charge_e": -1.0, "segregation_energy_eV": -0.05}}, {"form": "interstitial, 3.9 Å from the plane", "such_places_per_nm2": 13.55, "r²SCAN": {"nearest_site_of_the_clean_cell_A": 1.74, "guest_to_neighbours_A": {"Cu": [1.89, 1.9, 1.9, 1.91, 1.91, 1.91]}, "guest_Voronoi_volume_A3": 6.9, "largest_move_of_the_host_A": 0.15, "guest_Bader_charge_e": -1.01, "segregation_energy_eV": 0.06}}, {"form": "interstitial, 3.9 Å from the plane", "such_places_per_nm2": 4.52, "r²SCAN": {"nearest_site_of_the_clean_cell_A": 1.75, "guest_to_neighbours_A": {"Cu": [1.9, 1.9, 1.9, 1.92, 1.92, 1.92]}, "guest_Voronoi_volume_A3": 6.9, "largest_move_of_the_host_A": 0.15, "guest_Bader_charge_e": -0.99, "segregation_energy_eV": 0.12}}, {"form": "interstitial, 1.9 Å from the plane", "such_places_per_nm2": 13.55, "r²SCAN": {"nearest_site_of_the_clean_cell_A": 1.67, "guest_to_neighbours_A": {"Cu": [1.86, 1.89, 1.9, 1.91, 1.92, 1.92]}, "guest_Voronoi_volume_A3": 6.9, "largest_move_of_the_host_A": 0.21, "guest_Bader_charge_e": -1.0, "segregation_energy_eV": 0.28}}], "lowest_form": {"segregation_energy_eV": {"r²SCAN": -0.33, "PBEsol": -0.29, "RPBE": -0.32}, "agreement": "The methods agree on the sign. In r²SCAN, PBEsol and RPBE the interface binds the guest. They span 0.04 eV, or 12% of the largest."}, "cohesion": {"method": "The cell is parted between its two materials by 13 Å of vacuum, with a dipole correction, and relaxed. The change in the work of separation is the guest's energy on the faces less that in its lowest form at the interface (Rice and Wang's measure), so a positive one strengthens it and a negative one embrittles it. This is ideal brittle parting, with no plasticity, and it matters only as far as the guest gathers there. r²SCAN relaxed 10 of the potential's forms on the faces. The two materials stay joined at the cell's second interface.", "lab_check": "This sort missed its lab check, of the sign of a guest's effect on adhesion. With the guest in the lowest form that counted on either face, r²SCAN (in some cases r²SCAN+rVV10) had the right sign in 12 of 13 cases where it lowers a measured adhesion, and in 6 of 11 where it raises one (3 of 11 before we found values on oxides' faces unsound, and stopped counting them). With the guest kept on the wire's face those were 9 of 13 and 9 of 11. Most of the measurements are loose, and a bare face can be far more reactive than a real one.", "doubts": ["Some of these results are doubtful; see the notes after them."], "with_the_guest_on_the_face_of_the_wire": {"form": "added, 0.7 Å beneath the outermost plane of the face of Cu", "r²SCAN": {"guest_to_neighbours_A": {"Cu": [1.87, 1.87, 1.87, 1.99, 1.99, 1.99]}, "guest_Voronoi_volume_A3": 7.3, "largest_move_of_the_host_A": 0.26, "guest_Bader_charge_e": -1.0, "change_in_work_function_eV": 0.02, "segregation_energy_eV": -0.29}, "change_in_work_of_separation_eV_per_guest": {"r²SCAN": 0.05, "PBEsol": 0.0, "RPBE": 0.13}, "at_this_coverage": {"r²SCAN": {"J_m2": 0.01, "percent_of_the_clean_work": 0.5}}, "agreement": "In RPBE it raises the work of this parting, which isn't the easiest. In r²SCAN and PBEsol the value is within 0.05 eV of zero. They span 0.13 eV, or 100% of the largest."}, "with_the_guest_on_the_face_of_the_other_material": {"form": "added, 0.5 Å beyond the outermost plane of the face of TaN", "r²SCAN": {"guest_to_neighbours_A": {"N": [1.39, 1.39, 1.39]}, "largest_move_of_the_host_A": 0.39, "guest_Bader_charge_e": 1.2, "change_in_work_function_eV": -0.12, "segregation_energy_eV": -1.41}, "change_in_work_of_separation_eV_per_guest": {"r²SCAN": -1.07, "PBEsol": -1.28, "RPBE": -0.65}, "at_this_coverage": {"r²SCAN": {"J_m2": -0.26, "percent_of_the_clean_work": -10.8}}, "agreement": "The methods agree on the sign. In r²SCAN, PBEsol and RPBE it lowers the work of separation of the interface. They span 0.63 eV, or 49% of the largest."}, "notes_on_the_results": {"doubts": ["So its faces are metastable, and the value of a guest that disturbs them is unsure by up to about 1.1 eV."]}}, "structure": {"about": "The lowest form at the interface, relaxed in r²SCAN, in Å, from the guest outwards. The interface is normal to z.", "cell": [[7.585, 4.379, 0.0], [-7.585, 4.379, 0.0], [0.0, 0.0, 23.935]], "atoms": "C 0.00 0.00 0.00; N -0.16 -0.31 1.25; Cu 1.05 1.79 -0.34; Cu -1.42 1.54 -0.36; Cu 2.05 -0.50 -0.35; Cu 1.00 0.29 -2.42; Cu -1.52 0.24 -2.42; Cu -2.84 -0.48 -0.32; N -0.15 2.63 1.28; N 2.38 1.17 1.28; Cu 1.04 -2.74 -0.32; Ta -1.02 1.18 2.53; Ta 1.56 -0.31 2.53; Cu -1.48 -2.59 -0.30; Cu -0.22 -1.92 -2.37; N -2.69 1.13 1.25; N 2.35 -1.78 1.26; Ta -1.01 -1.79 2.52; N -2.69 -1.77 1.25; N -0.16 -3.23 1.24; Cu -0.25 2.49 -2.41; Cu 2.30 -1.93 -2.38; Cu -0.31 3.89 -0.33; Ta 1.52 2.59 2.51; Cu 3.55 1.66 -0.33; N -0.16 -0.32 3.98; Cu -2.77 -1.93 -2.37; Cu 2.30 2.46 -2.45; Cu 3.51 0.25 -2.42; Ta -3.52 -0.32 2.50; Ta 1.52 -3.23 2.50; Cu -4.00 1.80 -0.30; Cu -2.73 2.45 -2.43; Cu -0.23 1.03 -4.46; Cu -4.01 0.30 -2.43; Cu 1.04 -1.16 -4.45; N -0.17 2.60 4.01; N 2.37 1.14 4.01; Cu -1.49 -1.17 -4.45; Cu 4.81 -0.46 -0.51; Ta 4.06 1.14 2.52; N -2.69 1.14 4.00; N 2.37 -1.78 4.00; Ta 4.05 -1.77 2.51; N 4.89 -0.31 1.36; N -2.69 -1.78 4.00; N -0.17 -3.24 4.00; Cu 2.29 1.03 -4.49; Cu -5.30 -0.46 -0.52; Cu -2.75 1.03 -4.49; N -5.22 -0.31 1.36; Cu -0.23 -3.35 -4.49; Cu 1.04 3.22 -4.49; Ta -1.01 1.14 5.42; Ta 1.52 -0.32 5.42; Cu -1.49 3.23 -4.49; Ta -1.01 -1.78 5.42; Cu 3.57 -1.17 -4.48; Cu -4.01 -1.16 -4.48; Ta 1.52 2.60 5.42; N 4.89 -0.32 4.01; Ta -3.54 -0.32 5.42; Ta 1.52 -3.24 5.42; Cu -0.21 -0.41 -6.54; Cu 6.08 0.32 -2.42; N -5.22 -0.32 4.00; Cu 4.81 1.03 -4.47; N -0.17 -0.32 6.84; Cu 1.05 1.78 -6.54; Ta 4.05 1.14 5.42; Cu -1.47 1.78 -6.54; Cu 2.31 -0.41 -6.54; Ta 4.05 -1.78 5.42; Cu -5.28 1.03 -4.48; Cu -6.58 0.27 -2.44; Ta 6.57 -0.31 2.51; Cu -2.74 -0.41 -6.53; Cu 1.05 -2.59 -6.53; Cu -1.48 -2.60 -6.53; N -0.17 2.59 6.84; N 2.36 1.14 6.84; N -2.70 1.13 6.84; N 2.36 -1.79 6.84; N -2.69 -1.78 6.84; N -0.17 -3.24 6.84; Cu -0.21 3.98 -6.55; Cu 3.57 1.78 -6.55; Cu -4.00 1.78 -6.55; Cu 4.84 -0.41 -6.55; N 4.89 -0.32 6.84; Cu -5.27 -0.41 -6.56; Ta -1.01 1.14 8.33; Ta 1.52 -0.33 8.33; Ta 6.58 -0.32 5.42; Ta -1.01 -1.79 8.33; N -5.22 -0.32 6.84; Cu 1.07 0.35 -8.61; Cu -1.47 0.35 -8.61; Cu -0.21 -1.85 -8.61; Ta 1.51 2.59 8.33; Cu -0.20 2.54 -8.59; Ta -3.54 -0.33 8.33; Ta 1.51 -3.24 8.33; Cu 2.33 -1.84 -8.59; Cu -2.73 -1.84 -8.59; Cu 2.32 2.53 -8.62; Ta 4.04 1.14 8.33; Cu 3.58 0.35 -8.61; Cu -2.73 2.53 -8.61; Ta 4.04 -1.79 8.33; N -0.17 -0.33 9.48; Cu -3.98 0.35 -8.61; N 2.36 1.13 9.59; N -0.17 2.59 9.60; N -2.70 1.13 9.59; N 2.36 -1.79 9.60; N -0.17 -3.25 9.59; N -2.70 -1.79 9.60; Cu 6.12 0.35 -8.61; Ta 6.58 -0.33 8.33; N 4.89 -0.33 9.48; Cu -0.17 1.12 -10.65; Cu 1.08 -1.11 -10.66; Cu -6.53 0.35 -8.61; Cu -1.47 -1.08 -10.66; N -5.23 -0.33 9.48; Cu 2.34 1.10 -10.73; Cu -2.71 1.10 -10.72; Cu 1.06 3.30 -10.66; Cu -0.19 -3.28 -10.72; Cu -1.44 3.27 -10.66; Cu 3.59 -1.08 -10.66; Cu -0.17 -0.33 11.36; Cu 1.12 1.91 11.15; Cu -1.41 1.81 11.15; Cu 2.30 -0.33 11.15; Cu -3.97 -1.11 -10.66; Cu -2.75 -0.33 11.15; Cu 1.12 -2.57 11.15; Cu -1.40 -2.47 11.15; Cu 4.88 1.12 -10.65; Cu -0.22 4.05 11.15; Cu 3.65 1.81 11.15; Cu -5.23 1.12 -10.65; Cu -3.93 1.91 11.15; Cu 4.89 -0.33 11.36; Cu -5.23 -0.33 11.36"}, "run_times": ["relaxations with the learned potential PET-MAD, which propose the guest's sites, 4 runs (108 to 147 atoms): 87 to 402 s each on 16 vCPUs (AMD EPYC, Intel Xeon).", "r²SCAN relaxation, 13 runs (108 to 148 atoms): 95 to 1,032 s each on 8 vCPUs (AMD EPYC, Intel Xeon).", "r²SCAN single point, with a search for lower electronic states, in the DFT code, 6 runs (108 to 148 atoms): 33 to 156 s each on one H200.", "PBEsol stresses of the perfect crystal, for its lattice, in the DFT code (1 atoms): 4 s on 16 vCPUs (AMD EPYC).", "PBEsol single point, with a search for lower electronic states, in the DFT code (109 atoms): 508 s on 16 vCPUs (AMD EPYC).", "PBEsol single point, with a search for lower electronic states, in the DFT code, 6 runs (108 to 148 atoms): 22 to 59 s each on one H200.", "RPBE stresses of the perfect crystal, for its lattice, in the DFT code (1 atoms): 5 s on 16 vCPUs (AMD EPYC).", "RPBE single point, with a search for lower electronic states, in the DFT code (109 atoms): 420 s on 16 vCPUs (AMD EPYC).", "RPBE single point, with a search for lower electronic states, in the DFT code, 2 runs (108 to 148 atoms): 30 to 104 s each on one H100.", "r²SCAN single point, with a search for lower electronic states, in the DFT code, 6 runs (147 to 148 atoms): 1,136 to 1,498 s each on 16 vCPUs (AMD EPYC, Intel Xeon).", "RPBE single point, with a search for lower electronic states, in the DFT code, 5 runs (147 to 148 atoms): 35 to 98 s each on one H200.", "r²SCAN relaxation, in which at least one calculation stopped for want of memory: 234 s on 8 vCPUs (AMD EPYC).", "r²SCAN relaxation, 11 runs (147 to 148 atoms): 19 to 30 s each on one H200.", "r²SCAN single point, with a search for lower electronic states, in the DFT code, 2 runs (147 to 148 atoms): 184 to 191 s each on one H100.", "r²SCAN relaxation, 2 runs (148 atoms): 31 to 46 s each on one H100.", "PBEsol single point, with a search for lower electronic states, in the DFT code (148 atoms): 52 s on one H100."]}